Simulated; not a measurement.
{"formula": "C20H36BrCuN4", "space_group": "I-4m2", "property": "spin–orbit splittings at the band edges", "method": {"name": "r²SCAN with spin–orbit coupling", "program": "dft", "known_error": "In our tests on 11 semiconductors with no atom heavier than tellurium, r²SCAN's split-off energies were typically 5% under the measured ones (in Carrier and Wei, arXiv:cond-mat/0403409), while its gaps are usually too narrow, and its spin splittings have had only one test against measurement (Sakano et al., arXiv:1205.3005)."}, "notes": ["The bands, and so the gap, were made self-consistent with spin–orbit coupling, with no atom moved.", "Coordinates of k are in the reciprocal axes of the conventional cell.", "The remaining notes are on the crystal's structure and ground state.", "r²SCAN+rVV10 puts Cu's and Ag's filled d levels too high, so such a compound's gap is typically 0.6 to 1.1 eV too narrow, and can close."], "structure": {"cell": {"a": 15.107, "c": 5.504}, "sites": [["N", "8i", 0.1694, 0, 0.3079], ["H", "8i", 0.3902, 0, 0.336], ["H", "16j", 0.0585, 0.3224, 0.8727], ["H", "16j", 0.0847, 0.2041, 0.2771], ["H", "16j", 0.081, 0.3214, 0.3126], ["H", "16j", 0.1425, 0.2556, 0.5208], ["Cu", "2a", 0, 0, 0], ["C", "8i", 0.1042, 0, 0.1963], ["C", "8i", 0.2532, 0, 0.4337], ["C", "8i", 0.3265, 0, 0.2427], ["C", "16j", 0.083, 0.2582, 0.4085], ["Br", "2c", 0, 0.5, 0.25]], "relaxed_in": "r²SCAN+rVV10", "starting_structure": "a measured one from the Crystallography Open Database"}, "values": {"r²SCAN_gap_without_the_coupling_eV": 3.77, "r²SCAN_gap_with_the_coupling_eV": 3.68, "valence_top_at": "near k = (0.08, 0, 0.53)", "conduction_bottom_at": "zone-boundary point k = (0.5, 0.5, 0)", "valence_spin_splitting_meV": 1, "conduction_spin_splitting_meV": 0, "conduction_spin_splitting_coefficient_α_eV_Å": "under 0.05"}, "ground_state": {"method": "r²SCAN+rVV10", "program": "dft", "energy_above_hull_meV_per_atom": 157, "magnetic_order": "none"}, "notes_on_the_results": {"notes": ["Without the coupling, neither edge is a threefold level that lies clear of the other bands, so no split-off energy is given.", "Spins at the valence edge: the band's two branches lie within 1 meV of each other. The edge lies 0.176 Å⁻¹ from the zone-boundary point k = (0.5, 0, 0.5), where time reversal makes them meet, and 4.2 meV higher than the band there. That is more than the splitting, so the edge has been moved by something else, and no linear coefficient describes it.", "Spins at the conduction edge: the band's two branches lie within 1 meV of each other. Near the zone-boundary point k = (0.5, 0.5, 0) they have no splitting that is linear in k, or one with a coefficient under 0.05 eV Å. The fit gives about 0.012, which is too small to be resolved here."]}, "run_times": {"this_property": ["r²SCAN single point (62 atoms, 24 k-points): 28 s on 4 vCPUs (AMD EPYC).", "r²SCAN single point (62 atoms, 81 k-points): 17 s on 16 vCPUs (AMD EPYC).", "r²SCAN single point with band energies, 3 runs (62 atoms, 24 k-points): from 14 s (bands at 13 k-points) to 23 s (bands at 36 k-points) on 16 vCPUs (AMD EPYC), summing to 54 s.", "r²SCAN+SOC single point with band energies (62 atoms, 24 k-points, with a search for the band edges over many further k-points): 80 s on 16 vCPUs (AMD EPYC).", "Together these used 42 vCPU-minutes."]}}